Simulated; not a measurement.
{"formula": "Nd2SiO4Se", "space_group": "Pbcm", "property": "lattice thermal conductivity", "of": {"temperature_K": 300}, "method": {"name": "the phonons' Boltzmann equation with three-phonon, four-phonon and isotope scattering, and wave-like tunnelling between branches, on forces from r²SCAN", "program": "Our DFT code, phono3py 4.13 and FourPhonon 1.3, with our own scripts for the force constants", "known_error": "In our test of r²SCAN near 300 K on 44 crystals that are bonded in three dimensions, it lay typically 13% above single crystals' measured values and 50% above polycrystals', and one in ten was off by a factor of 2."}, "notes": ["The crystal is taken as perfectly ordered, and any mixing of its elements on one kind of site, as in a solid solution, would usually lower the conductivity, and greatly if their masses differ widely.", "The conductivity is a mean over directions, for the perfect lattice as it is at 0 K, whether or not that survives to this temperature.", "The force constants were fitted to the forces in 46 randomly displaced supercells, with Born charges found by perturbation theory in our DFT code with r²SCAN.", "The strongest bonds set the cubic forces' share, which says little of a loosely held atom.", "The carriers' medians are weighted by the heat that each mode carries, and that of the free path needn't be the product of the other two. These medians follow whichever modes still carry the heat, so more scattering can raise them.", "Branches are counted from the lowest at each wavevector.", "The phonons' mesh has 147 wavevectors, and a listed mode's share of the heat is that of all its equivalent wavevectors together. The modes nearest Γ also stand for the longer waves that the mesh misses, so their shares, and those of the lowest frequencies, depend on the mesh.", "Tunnelling between branches is in the conductivity, and is left out of the shares of the heat and of the medians.", "The 4f levels of Nd, which scatter phonons and hold heat in a real crystal, are left out.", "An element's sites are numbered in the order in which the structure lists them.", "Wavevectors q are in the reciprocal axes of the conventional cell.", "Our tests of these vibrations against measurement had no crystal with a partly filled 4f shell in the core.", "The remaining notes are on the crystal's structure and ground state.", "Nd is calculated as trivalent, with its 4f electrons held in the core, so their moment and levels are left out. Its PAW file is pslibrary's, regenerated with an added f projector that was set by agreement with VASP.", "The gap in r²SCAN is usually too narrow, but the 4f levels that are left out, above all Pr's and Tb's, can really lie inside a wide gap, and make the real one narrower still."], "values": {"conductivity_W_per_m_K": 2.6, "conductivity_by_axis_W_per_m_K": {"a": 2.3, "b": 3.2, "c": 2.1}, "isotopically_pure_conductivity_W_per_m_K": 2.6, "conductivity_in_100_nm_grains_W_per_m_K": 2.0, "conductivity_by_axis_within_one_100_nm_grain_W_per_m_K": {"a": 1.8, "b": 2.5, "c": 1.7}, "frequency_below_which_heat_is_carried_in_100_nm_grains_cm-1": {"50%": 72, "90%": 315}, "percent_of_heat_by_the_lowest_three_branches_in_100_nm_grains": 38, "lattice_thermal_diffusivity_mm2_per_s": 1.3, "isochoric_heat_capacity_MJ_per_m3_K": 2.04, "heat_carriers": {"median_free_path_nm": 13, "median_speed_km_per_s": 2.1, "median_lifetime_ps": 6.1, "percent_of_heat_capacity_that_carries_half_the_heat": 1.1}, "frequency_below_which_heat_is_carried_cm-1": {"50%": 53, "90%": 250}, "percent_of_heat_by_frequency_cm-1": {"0 to 50": 46, "50 to 100": 25, "100 to 150": 11, "150 to 200": 7, "200 to 250": 2, "250 to 300": 2, "300 to 350": 2, "350 to 400": 1, "400 to 450": 1, "over 450": 4}, "percent_of_heat_by_branch": {"1": 18, "2": 21, "3": 12, "4": 4, "5": 2, "6": 2, "7 to 96": 42}, "modes_that_carry_the_most_heat": [{"branch": 3, "at": "q = (0, 1/7, 0)", "equivalent_wavevectors": 2, "frequency_cm-1": 36, "speed_km_per_s": 5.2, "lifetime_ps": 25, "percent_of_heat": 4.5}, {"branch": 3, "at": "q = (1/7, 0, 0)", "equivalent_wavevectors": 2, "frequency_cm-1": 42, "speed_km_per_s": 4.8, "lifetime_ps": 20, "percent_of_heat": 4.0}, {"branch": 1, "at": "q = (0, 1/7, 0)", "equivalent_wavevectors": 2, "frequency_cm-1": 19, "speed_km_per_s": 2.8, "lifetime_ps": 69, "percent_of_heat": 3.5}, {"branch": 2, "at": "q = (0, 0, 1/3)", "equivalent_wavevectors": 2, "frequency_cm-1": 30, "speed_km_per_s": 2.7, "lifetime_ps": 37, "percent_of_heat": 3.2}, {"branch": 2, "at": "q = (1/7, 1/7, 0)", "equivalent_wavevectors": 4, "frequency_cm-1": 31, "speed_km_per_s": 2.8, "lifetime_ps": 28, "percent_of_heat": 3.2}, {"branch": 2, "at": "q = (0, 1/7, 0)", "equivalent_wavevectors": 2, "frequency_cm-1": 19, "speed_km_per_s": 2.9, "lifetime_ps": 49, "percent_of_heat": 2.8}, {"branch": 2, "at": "q = (0, 1/7, 1/3)", "equivalent_wavevectors": 4, "frequency_cm-1": 38, "speed_km_per_s": 3.0, "lifetime_ps": 15, "percent_of_heat": 2.5}, {"branch": 2, "at": "q = (1/7, 0, 0)", "equivalent_wavevectors": 2, "frequency_cm-1": 23, "speed_km_per_s": 2.8, "lifetime_ps": 32, "percent_of_heat": 2.1}], "heat_capacity_weighted_anharmonic_linewidth_percent_of_frequency": 1.6, "cubic_forces_at_classical_thermal_displacements_percent_of_harmonic": 14, "four_phonon_percent_of_heat_carrying_phonons_scattering": 6, "tunnelling_percent_of_conductivity": 10}, "structure": {"cell": {"a": 6.204, "b": 7.197, "c": 11.054}, "sites": [["Nd", "4c", 0.1079, 0.25, 0], ["Nd", "4d", 0.3718, 0.5352, 0.25], ["Si", "4c", 0.612, 0.25, 0], ["O", "8e", 0.2309, 0.5753, 0.0324], ["O", "8e", 0.4511, 0.2341, 0.6173], ["Se", "4d", 0.0781, 0.8895, 0.25]], "relaxed_in": "r²SCAN", "starting_structure": "a calculated one from the Materials Project"}, "ground_state": {"method": "r²SCAN", "program": "our DFT code", "energy_above_hull_meV_per_atom": 0, "magnetic_order_without_4f_moments": "none"}, "notes_on_the_results": {"notes": ["The conductivity would be 5% higher without four-phonon scattering, and unchanged in the relaxation-time approximation.", "Our own correction for the longest sound waves, which phono3py's mesh samples poorly, gives 13% of the conductivity.", "The grains' walls are taken to scatter every phonon. The conductivity in grains includes 0.26 W/(m K) of tunnelling, which was calculated again with the walls' scattering added to the modes' widths. The values by axis within one grain include tunnelling.", "Tunnelling isn't calculated again for the mean values without four-phonon scattering and with one isotope of each element, but is held at 0.26 W/(m K).", "By the fitted force constants, the lowest optical mode at Γ is 43 cm⁻¹, with 82% of its kinetic energy on Nd (81% on Nd1); and the lowest mode of the waves that double the cell, at q = (1/2, 0, 0), is 38 cm⁻¹, with 93% of its kinetic energy on Nd (66% on Nd1 and 27% on Nd2). Under 40 cm⁻¹ the fit can be off by tens of cm⁻¹, and can hide a weak instability. A mode can be low because its atoms are heavy, so these shares needn't show which atom is held most loosely.", "A separate calculation of its harmonic spectrum, by frozen waves, found no imaginary mode at its own wavevectors."]}, "run_times": {"this_property": ["Drawing of randomly displaced supercells: 2 s on 4 vCPUs (AMD EPYC).", "Our DFT code, r²SCAN single point, 50 runs: from 11 s (96 atoms, 2 k-points) to 75 s (160 atoms, 6 k-points) on 16 vCPUs (AMD EPYC), summing to 22 min.", "Our DFT code, r²SCAN DFPT permittivity and Born charges with their ground state (32 atoms, 24 k-points, 192-point k-mesh for the field's response in a reduced basis): 5.6 min on 16 vCPUs (AMD EPYC).", "phono3py and FourPhonon, phonon Boltzmann transport with three-phonon scattering and randomly sampled four-phonon processes, after a fit of force constants to given forces (32 atoms, 147 three-phonon q-points): 15 min on 16 vCPUs (AMD EPYC).", "Together these used 11 vCPU-hours."]}}